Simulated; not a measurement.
{"material": "MgSe/In₀.₂₅Al₀.₇₅P₀.₅Sb₀.₅ on InP(110)", "family": "junctions between semiconductors of different families", "design": {"substrate": "InP", "face": "110", "first": "MgSe", "second": "In0.25Al0.75P0.5Sb0.5"}, "junction": "MgSe/In₀.₂₅Al₀.₇₅P₀.₅Sb₀.₅ on InP(110)", "substrate": "InP", "face": "110", "method": "VASP 6.6.1, with our DFT code for an unfolding. Each layer is strained to the substrate's lattice and relaxed in r²SCAN+rVV10. Its band edges are HSE06's, plus the shift that spin–orbit coupling gives the valence edge in r²SCAN. A superlattice of the two, relaxed in r²SCAN, lines them up. An alloy's conduction edge is the centre of its lowest unfolded valley. In the second layer, high levels have a lower weight in that centre, which falls to nothing between 1.2 and 1.6 eV above the mean energy of the lower half of the valley's weight. In the second layer, the small cell gives only each valley's mean over its equivalent points, which is split as the same strain splits it in the parent crystals, by their HSE06 runs. A parent with no gap, or with no run under this sign of strain, takes a similar crystal's splitting. An alloy's valence edge comes from the centre of its cell's three top levels, split again by the standard three-band formula, with its parents' calculated splitting under this strain and the cell's own strength of spin–orbit coupling. In the second layer, our DFT code unfolded the small cell's top levels in HSE06, to see which belong to Γ. In the second layer, the highest three do.", "check_against_measurements": {"summary": "Against 14 measured junctions between families, the barrier for holes missed by 0.38 eV on average and by up to 0.75. Ten have germanium or its tin alloy as one side, six of them from one laboratory, and all ten steps came out too large in size. Only two join a III–V to a II–VI, and both came out about 0.2 eV too small. The other two, with silicon and copper chloride, came out 0.6 eV too small, and silicon-rich layers were left out of these rules after that was seen. Ten were measured on (001), where the offset depends on the interface's make-up, and all were calculated on (110). Barriers for electrons missed by 0.34 on average, their changes were no better than predicting none, and the gaps weren't scored.", "properties": {"barrier for holes": {"bar": "missed, with values 0.38 eV off on average against a bar of 0.34, though its error in a change is 0.17 where predicting no change has 0.49", "least_change_taken_as_resolved": "0.65 eV"}}, "failed": {"barrier for electrons": "an error in a change of 0.34 eV, against a bar of 0.17 and 0.33 for predicting no change"}}, "limits": "The atoms are at rest and the interfaces abrupt. Each layer is taken as coherent and uniform, whether or not it could be grown so. This method's gaps are mostly too small, by up to about 0.3 eV in cubic III–V compounds, 0.5 in cubic II–VI ones and 0.9 in ZnO, so it can close a narrow gap that is really open. Real interfaces between families mix and dope each other, which is left out. Against the centre of the top levels in cells of 256 atoms, in r²SCAN without spin–orbit coupling, an alloy's valence edge was mostly within 0.04 eV, but up to 0.12 too low in alloys of very unlike anions, whose highest, partly localised level lay up to 0.18 above it. The small cell also mixes the valleys, so the conduction edge can lie 0.3 eV or more above the cell's lowest level, and is then uncertain by about 0.1. The check against measurements was made without the lower weight of high levels or the parents' splitting of the valleys, so it doesn't test those steps.", "definition": "A barrier is the step in energy that a carrier meets in passing from the first layer into the second, as the mean of the superlattice's two interfaces. For electrons it is the second layer's conduction edge less the first's, and for holes the first layer's valence edge less the second's.", "barriers_eV": {"HSE06": {"electrons": -0.021, "holes": -1.951}, "HSE06 with spin–orbit coupling": {"electrons": -0.021, "holes": -1.971}}, "alignment_as_calculated": "of type I, with both carriers in the second layer, though its smaller barrier is near enough to zero for the method's error to change the type", "first_layer": {"material": "MgSe", "cell": "four atoms", "unstrained_a_by_Vegards_law_A": 5.934, "mean_strain_in_plane_percent": -0.83, "strain_along_growth_axis_percent": 0.78, "mean_tensile_stress_in_plane_GPa": -0.6, "mean_bond_lengths_A": {"Mg–Se": 2.562}, "band_gap_eV": {"HSE06": 3.644, "HSE06 with spin–orbit coupling": 3.533}, "HSE06_valleys_above_conduction_edge_eV": {"Γ": [-0.0], "X": [0.62, 0.62, 0.6], "Δ": [0.81, 0.81, 0.79], "L": [1.65, 1.65, 1.58, 1.58]}, "r2SCAN_splitting_of_top_two_valence_bands_eV": 0.054, "structure_before_relaxing": {"cell_A": [[4.161, 0.0, 0.0], [0.0, 5.885, 0.0], [0.0, 0.0, 4.217]], "symbols": ["Mg", "Se", "Mg", "Se"], "positions_A": [[0.0, 0.0, 1.054], [0.0, 1.471, 3.163], [2.081, 2.942, 3.163], [2.081, 4.414, 1.054]]}, "structure_after_relaxing": {"cell_A": [[4.161, 0.0, 0.0], [0.0, 5.885, 0.0], [0.0, 0.0, 4.229]], "symbols": ["Mg", "Se", "Mg", "Se"], "positions_A": [[-0.0, 0.008, 1.057], [0.0, 1.463, 3.172], [2.081, 2.95, 3.172], [2.081, 4.406, 1.057]]}}, "second_layer": {"material": "In0.25Al0.75P0.5Sb0.5", "cell": "one special quasirandom structure of 32 atoms", "unstrained_a_by_Vegards_law_A": 5.912, "mean_strain_in_plane_percent": -0.46, "strain_along_growth_axis_percent": -0.18, "mean_tensile_stress_in_plane_GPa": -0.3, "mean_bond_lengths_A": {"Al–P": 2.411, "Al–Sb": 2.639, "In–P": 2.553, "In–Sb": 2.768}, "band_gap_eV": {"HSE06": 1.672, "HSE06 with spin–orbit coupling": 1.541}, "HSE06_valleys_above_conduction_edge_eV": {"X": [0.04, 0.04, 0.0], "Δ": [0.11, 0.11, 0.07], "L": [0.48, 0.48, 0.41, 0.41], "Γ": [0.42]}, "splitting_of_top_two_valence_bands_from_its_parents_under_this_strain_eV": 0.038, "small_cells_own_highest_level_above_the_valence_edge_eV": 0.121, "structure_before_relaxing": {"cell_A": [[8.323, 0.0, 0.0], [0.0, 11.77, 0.0], [0.0, 0.0, 8.384]], "symbols": ["In", "Sb", "Al", "Sb", "Al", "P", "In", "Sb", "Al", "P", "In", "Sb", "Al", "P", "In", "P", "Al", "Sb", "Al", "Sb", "Al", "Sb", "Al", "P", "Al", "Sb", "Al", "P", "Al", "P", "Al", "P"], "positions_A": [[0.0, 0.0, 1.048], [0.0, 1.471, 3.144], [2.081, 2.942, 3.144], [2.081, 4.414, 1.048], [0.0, 0.0, 5.24], [0.0, 1.471, 7.336], [2.081, 2.942, 7.336], [2.081, 4.414, 5.24], [0.0, 5.885, 1.048], [0.0, 7.356, 3.144], [2.081, 8.828, 3.144], [2.081, 10.299, 1.048], [0.0, 5.885, 5.24], [0.0, 7.356, 7.336], [2.081, 8.828, 7.336], [2.081, 10.299, 5.24], [4.161, 0.0, 1.048], [4.161, 1.471, 3.144], [6.242, 2.942, 3.144], [6.242, 4.414, 1.048], [4.161, 0.0, 5.24], [4.161, 1.471, 7.336], [6.242, 2.942, 7.336], [6.242, 4.414, 5.24], [4.161, 5.885, 1.048], [4.161, 7.356, 3.144], [6.242, 8.828, 3.144], [6.242, 10.299, 1.048], [4.161, 5.885, 5.24], [4.161, 7.356, 7.336], [6.242, 8.828, 7.336], [6.242, 10.299, 5.24]]}, "structure_after_relaxing": {"cell_A": [[8.323, 0.0, 0.0], [0.0, 11.77, 0.0], [0.0, 0.0, 8.346]], "symbols": ["In", "Sb", "Al", "Sb", "Al", "P", "In", "Sb", "Al", "P", "In", "Sb", "Al", "P", "In", "P", "Al", "Sb", "Al", "Sb", "Al", "Sb", "Al", "P", "Al", "Sb", "Al", "P", "Al", "P", "Al", "P"], "positions_A": [[-0.202, 0.045, 0.91], [-0.038, 1.505, 3.264], [2.12, 2.991, 3.133], [2.024, 4.591, 1.049], [-0.051, -0.154, 5.335], [-0.164, 1.397, 7.12], [1.938, 2.799, 7.277], [2.061, 4.607, 5.193], [-0.091, 6.172, 1.052], [-0.189, 7.365, 3.182], [1.918, 8.792, 3.298], [2.129, 10.323, 1.021], [-0.194, 6.032, 5.224], [-0.153, 7.358, 7.265], [2.078, 8.663, 7.17], [2.025, 10.369, 5.283], [4.417, -0.157, 1.065], [4.237, 1.407, 3.189], [6.234, 3.131, 3.327], [6.282, 4.411, 0.994], [4.187, -0.299, 5.219], [4.303, 1.339, 7.262], [6.388, 2.953, 7.108], [6.294, 4.49, 5.281], [4.219, 6.025, 0.85], [4.279, 7.339, 3.165], [6.36, 8.938, 3.156], [6.232, 10.095, 1.016], [4.37, 5.885, 5.377], [4.32, 7.366, 7.232], [6.254, 8.809, 7.274], [6.282, 10.196, 5.246]]}}, "superlattice_before_relaxing": {"cell_A": [[8.323, 0.0, 0.0], [0.0, 11.77, 0.0], [0.0, 0.0, 33.607]], "symbols": ["Mg", "Se", "Mg", "Se", "Mg", "Se", "Mg", "Se", "Mg", "Se", "Mg", "Se", "Mg", "Se", "Mg", "Se", "Mg", "Se", "Mg", "Se", "Mg", "Se", "Mg", "Se", "Mg", "Se", "Mg", "Se", "Mg", "Se", "Mg", "Se", "Mg", "Se", "Mg", "Se", "Mg", "Se", "Mg", "Se", "Mg", "Se", "Mg", "Se", "Mg", "Se", "Mg", "Se", "Mg", "Se", "Mg", "Se", "Mg", "Se", "Mg", "Se", "Mg", "Se", "Mg", "Se", "Mg", "Se", "Mg", "Se", "In", "Sb", "Al", "Sb", "Al", "P", "In", "Sb", "Al", "P", "In", "Sb", "Al", "P", "In", "P", "Al", "Sb", "Al", "Sb", "Al", "Sb", "Al", "P", "Al", "Sb", "Al", "P", "Al", "P", "Al", "P", "In", "Sb", "Al", "Sb", "Al", "P", "In", "Sb", "Al", "P", "In", "Sb", "Al", "P", "In", "P", "Al", "Sb", "Al", "Sb", "Al", "Sb", "Al", "P", "Al", "Sb", "Al", "P", "Al", "P", "Al", "P"], "positions_A": [[0.0, 0.008, 1.057], [0.0, 1.463, 3.172], [2.081, 2.95, 3.172], [2.081, 4.406, 1.057], [0.0, 0.008, 5.286], [0.0, 1.463, 7.4], [2.081, 2.95, 7.4], [2.081, 4.406, 5.286], [0.0, 0.008, 9.515], [0.0, 1.463, 11.629], [2.081, 2.95, 11.629], [2.081, 4.406, 9.515], [0.0, 0.008, 13.743], [0.0, 1.463, 15.858], [2.081, 2.95, 15.858], [2.081, 4.406, 13.743], [0.0, 5.893, 1.057], [0.0, 7.348, 3.172], [2.081, 8.835, 3.172], [2.081, 10.291, 1.057], [0.0, 5.893, 5.286], [0.0, 7.348, 7.4], [2.081, 8.835, 7.4], [2.081, 10.291, 5.286], [0.0, 5.893, 9.515], [0.0, 7.348, 11.629], [2.081, 8.835, 11.629], [2.081, 10.291, 9.515], [0.0, 5.893, 13.743], [0.0, 7.348, 15.858], [2.081, 8.835, 15.858], [2.081, 10.291, 13.743], [4.161, 0.008, 1.057], [4.161, 1.463, 3.172], [6.242, 2.95, 3.172], [6.242, 4.406, 1.057], [4.161, 0.008, 5.286], [4.161, 1.463, 7.4], [6.242, 2.95, 7.4], [6.242, 4.406, 5.286], [4.161, 0.008, 9.515], [4.161, 1.463, 11.629], [6.242, 2.95, 11.629], [6.242, 4.406, 9.515], [4.161, 0.008, 13.743], [4.161, 1.463, 15.858], [6.242, 2.95, 15.858], [6.242, 4.406, 13.743], [4.161, 5.893, 1.057], [4.161, 7.348, 3.172], [6.242, 8.835, 3.172], [6.242, 10.291, 1.057], [4.161, 5.893, 5.286], [4.161, 7.348, 7.4], [6.242, 8.835, 7.4], [6.242, 10.291, 5.286], [4.161, 5.893, 9.515], [4.161, 7.348, 11.629], [6.242, 8.835, 11.629], [6.242, 10.291, 9.515], [4.161, 5.893, 13.743], [4.161, 7.348, 15.858], [6.242, 8.835, 15.858], [6.242, 10.291, 13.743], [8.121, 0.045, 17.825], [8.284, 1.505, 20.179], [2.12, 2.991, 20.048], [2.024, 4.591, 17.964], [8.271, 11.616, 22.25], [8.158, 1.397, 24.035], [1.938, 2.799, 24.192], [2.061, 4.607, 22.108], [8.231, 6.172, 17.967], [8.133, 7.365, 20.097], [1.918, 8.792, 20.213], [2.129, 10.323, 17.936], [8.129, 6.032, 22.139], [8.17, 7.358, 24.18], [2.078, 8.663, 24.085], [2.025, 10.369, 22.198], [4.417, 11.613, 17.98], [4.237, 1.407, 20.104], [6.234, 3.131, 20.242], [6.282, 4.411, 17.908], [4.187, 11.471, 22.134], [4.303, 1.339, 24.177], [6.388, 2.953, 24.023], [6.294, 4.49, 22.195], [4.219, 6.025, 17.764], [4.279, 7.339, 20.08], [6.36, 8.938, 20.071], [6.232, 10.095, 17.931], [4.37, 5.885, 22.291], [4.32, 7.366, 24.147], [6.254, 8.809, 24.189], [6.282, 10.196, 22.161], [8.121, 0.045, 26.171], [8.284, 1.505, 28.525], [2.12, 2.991, 28.394], [2.024, 4.591, 26.31], [8.271, 11.616, 30.596], [8.158, 1.397, 32.381], [1.938, 2.799, 32.538], [2.061, 4.607, 30.454], [8.231, 6.172, 26.313], [8.133, 7.365, 28.443], [1.918, 8.792, 28.559], [2.129, 10.323, 26.282], [8.129, 6.032, 30.485], [8.17, 7.358, 32.526], [2.078, 8.663, 32.431], [2.025, 10.369, 30.544], [4.417, 11.613, 26.326], [4.237, 1.407, 28.45], [6.234, 3.131, 28.588], [6.282, 4.411, 26.254], [4.187, 11.471, 30.48], [4.303, 1.339, 32.523], [6.388, 2.953, 32.369], [6.294, 4.49, 30.541], [4.219, 6.025, 26.11], [4.279, 7.339, 28.426], [6.36, 8.938, 28.417], [6.232, 10.095, 26.277], [4.37, 5.885, 30.637], [4.32, 7.366, 32.493], [6.254, 8.809, 32.535], [6.282, 10.196, 30.507]]}, "superlattice_after_relaxing": {"cell_A": [[8.323, 0.0, 0.0], [0.0, 11.77, 0.0], [0.0, 0.0, 33.607]], "symbols": ["Mg", "Se", "Mg", "Se", "Mg", "Se", "Mg", "Se", "Mg", "Se", "Mg", "Se", "Mg", "Se", "Mg", "Se", "Mg", "Se", "Mg", "Se", "Mg", "Se", "Mg", "Se", "Mg", "Se", "Mg", "Se", "Mg", "Se", "Mg", "Se", "Mg", "Se", "Mg", "Se", "Mg", "Se", "Mg", "Se", "Mg", "Se", "Mg", "Se", "Mg", "Se", "Mg", "Se", "Mg", "Se", "Mg", "Se", "Mg", "Se", "Mg", "Se", "Mg", "Se", "Mg", "Se", "Mg", "Se", "Mg", "Se", "In", "Sb", "Al", "Sb", "Al", "P", "In", "Sb", "Al", "P", "In", "Sb", "Al", "P", "In", "P", "Al", "Sb", "Al", "Sb", "Al", "Sb", "Al", "P", "Al", "Sb", "Al", "P", "Al", "P", "Al", "P", "In", "Sb", "Al", "Sb", "Al", "P", "In", "Sb", "Al", "P", "In", "Sb", "Al", "P", "In", "P", "Al", "Sb", "Al", "Sb", "Al", "Sb", "Al", "P", "Al", "Sb", "Al", "P", "Al", "P", "Al", "P"], "positions_A": [[-0.04, -0.044, 0.989], [0.003, 1.35, 3.137], [2.08, 2.852, 3.152], [2.067, 4.423, 1.118], [0.0, -0.119, 5.234], [-0.003, 1.334, 7.34], [2.08, 2.818, 7.367], [2.084, 4.284, 5.274], [-0.004, -0.127, 9.441], [0.001, 1.332, 11.539], [2.079, 2.826, 11.557], [2.08, 4.288, 9.462], [-0.009, -0.163, 13.618], [-0.017, 1.388, 15.64], [2.098, 2.817, 15.751], [2.087, 4.295, 13.653], [-0.009, 5.935, 0.882], [-0.002, 7.193, 3.135], [2.07, 8.672, 3.176], [2.033, 10.179, 1.112], [-0.002, 5.756, 5.253], [-0.004, 7.213, 7.37], [2.08, 8.695, 7.346], [2.083, 10.164, 5.255], [-0.004, 5.771, 9.497], [0.0, 7.196, 11.642], [2.077, 8.682, 11.518], [2.08, 10.161, 9.44], [-0.01, 5.765, 13.794], [-0.064, 7.286, 15.937], [2.075, 8.671, 15.68], [2.085, 10.148, 13.597], [4.186, -0.208, 1.21], [4.168, 1.357, 3.231], [6.253, 2.835, 3.081], [6.29, 4.324, 0.939], [4.166, -0.12, 5.31], [4.167, 1.337, 7.408], [6.244, 2.828, 7.328], [6.242, 4.274, 5.208], [4.167, -0.129, 9.505], [4.162, 1.333, 11.616], [6.245, 2.819, 11.542], [6.244, 4.278, 9.44], [4.175, -0.157, 13.705], [4.222, 1.298, 15.848], [6.256, 2.876, 15.751], [6.24, 4.293, 13.631], [4.198, 5.881, 0.92], [4.169, 7.211, 3.131], [6.258, 8.669, 3.118], [6.282, 10.074, 0.942], [4.167, 5.764, 5.241], [4.168, 7.221, 7.349], [6.246, 8.712, 7.346], [6.244, 10.156, 5.216], [4.167, 5.765, 9.458], [4.164, 7.215, 11.572], [6.248, 8.691, 11.6], [6.245, 10.145, 9.48], [4.172, 5.763, 13.684], [4.212, 7.258, 15.798], [6.226, 8.873, 15.985], [6.243, 10.126, 13.727], [8.212, 0.066, 17.977], [8.288, 1.655, 20.244], [2.121, 3.13, 20.067], [2.015, 4.568, 17.88], [8.267, 11.758, 22.306], [8.154, 1.533, 24.099], [1.93, 2.945, 24.225], [2.057, 4.75, 22.131], [8.273, 6.161, 18.17], [8.138, 7.527, 20.16], [1.928, 8.963, 20.22], [2.174, 10.33, 17.828], [8.126, 6.178, 22.189], [8.168, 7.499, 24.22], [2.078, 8.807, 24.13], [2.021, 10.51, 22.232], [4.346, 11.775, 17.96], [4.225, 1.548, 20.101], [6.22, 3.27, 20.314], [6.267, 4.504, 17.99], [4.184, 11.609, 22.141], [4.293, 1.479, 24.189], [6.383, 3.09, 24.094], [6.292, 4.627, 22.267], [4.165, 6.028, 17.939], [4.274, 7.49, 20.142], [6.343, 9.107, 20.137], [6.191, 10.318, 18.063], [4.368, 6.023, 22.344], [4.315, 7.498, 24.202], [6.246, 8.941, 24.239], [6.277, 10.333, 22.23], [8.121, 0.177, 26.235], [8.282, 1.631, 28.598], [2.123, 3.107, 28.454], [2.024, 4.715, 26.366], [8.259, 11.791, 30.709], [8.151, 1.466, 32.592], [1.94, 2.85, 32.533], [2.054, 4.732, 30.519], [8.236, 6.305, 26.331], [8.133, 7.509, 28.433], [1.92, 8.936, 28.644], [2.128, 10.452, 26.346], [8.126, 6.159, 30.438], [8.188, 7.441, 32.435], [2.085, 8.747, 32.429], [2.025, 10.538, 30.639], [4.408, 11.753, 26.342], [4.239, 1.53, 28.479], [6.229, 3.255, 28.666], [6.282, 4.545, 26.33], [4.193, 11.64, 30.545], [4.297, 1.434, 32.641], [6.377, 3.023, 32.456], [6.296, 4.599, 30.632], [4.215, 6.154, 26.16], [4.278, 7.466, 28.473], [6.352, 9.08, 28.437], [6.222, 10.238, 26.311], [4.369, 6.012, 30.682], [4.311, 7.455, 32.546], [6.255, 8.824, 32.396], [6.28, 10.348, 30.513]]}, "run_times": ["HSE06 levels of the 32-atom cell in our DFT code (32 atoms): 43 s on 16 vCPUs (Intel Xeon)."]}